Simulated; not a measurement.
{"formula": "BaFeIrO6", "space_group": "P312", "property": "magnetic moments under pressure", "method": {"name": "r²SCAN+U (U = 2.5 eV on Fe), from cells of slightly less and more volume with the shape and atoms relaxed, at 0 K", "program": "dft", "known_error": "In our tests of r²SCAN on three strongly magnetic metals, the net moment's fall with pressure was within 12% of the measured one in two of them, but three times too small in YFe₂, and in 29 crystals whose d ln m/d ln V was 1 or more, another meta-GGA found no magnetic order in half, and typically differed by a factor of two in the rest."}, "notes": ["The values leave out spin–orbit coupling.", "The remaining notes are on the crystal's structure and ground state.", "The magnetic orders were compared without spin–orbit coupling, which is strong on Ir, and can change which is lowest.", "r²SCAN+U can choose the wrong magnetic order, or give one to a crystal that really has none."], "caution": "Some of these results are doubtful; see the notes after them.", "values": {"log_moment_slope_with_log_volume": 0.3, "hydrostatic_bulk_modulus_GPa": 77.1}, "structure": {"cell": {"a": 5.245, "c": 5.638}, "sites": [["Ba", "1a", 0, 0, 0], ["Fe", "1d", "1/3", "2/3", 0.5], ["Ir", "1f", "2/3", "1/3", 0.5], ["O", "6l", 0.4005, 0.0134, 0.6927]], "relaxed_in": "r²SCAN+U (U = 2.5 eV on Fe)", "starting_structure": "a calculated one from the Alexandria database"}, "ground_state": {"method": "r²SCAN+U", "program": "dft", "energy_above_hull_meV_per_atom": 63, "magnetic_order": "antiferromagnetic", "kind_of_order_is_decided_in_this_method": false}, "notes_on_the_results": {"notes": ["With 2% less and more volume (steps of 0.02 in ln V), and the shape and atoms relaxed, in the same magnetic order, the pressure changes by +1.59 and −1.49 GPa, which is a bulk modulus of 77.1 GPa. Each 1% of volume changes a by 0.17% and c by 0.66%.", "The integral of the spin density's size, which is 0.64 μB per atom, changes by −0.63% when squeezed and by +0.55% when stretched, so d ln m/d ln V is 0.30.", "Its elastic constants didn't settle whether the structure is mechanically stable, and these results are for it with its symmetry kept.", "The remaining notes are on the crystal's structure and ground state.", "The magnetic order is undecided, since the lowest states are too close to rank with confidence.", "A distortion to a lower symmetry strains the crystal by up to 2.0% and shifts atoms by up to 0.07 Å, which is averaged out in the structure that is given.", "The crystal comes out as a metal with its U, which suits insulators: a U favours moments, and an order of charges or orbitals that would open a gap can be missed."]}, "run_times": {"this_property": ["r²SCAN+U relaxation in a fixed cell, 9 runs (18 atoms, 384 k-points, spin-polarised): from 2.2 min (5 steps) to 4.5 min (8 steps) on 16 vCPUs (AMD EPYC), summing to 29 min."]}}